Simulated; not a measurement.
{"formula": "BaYCuTe3", "space_group": "Cmcm", "property": "point defect", "of": {"defect": "Fe on Cu's site"}, "method": {"name": "HSE06 supercell at one k-point, with the atoms held where r²SCAN+rVV10 left them after a search in PBEsol, and corrected for its size", "program": "VASP 6.6.1, with our DFT code for the band gap and the permittivities, our DFT code for the step to the valence-band top, and pydefect 0.10.1 for the correction", "known_error": "Twelve levels of V to Ni in five semiconductors, none an oxide or halide, lay 0.2 eV too near the valence band on average and up to 0.75. Any check of this hybrid's levels against measurement, here or in the notes, used r²SCAN's step from the supercell's highest filled level to the valence-band top. None was repeated with the hybrid's own step, which is used here. That step is calculated in our DFT code, and is taken to be the same in VASP."}, "notes": ["Charges from +3 to −1 were calculated, in a supercell of 48 atoms whose images lie 9.9 Å apart. There, at one mean-value k-point, away from Γ, VASP relaxed 27 defect structures with PBEsol, and then, with r²SCAN+rVV10, the best at each charge that the defect held. A relaxation stops, often at its first step in the second functional, once it is predicted to gain under 4 meV more in the first or 8 meV in the second, and that gain is counted. One that runs out of steps may have up to 50 meV left. The size correction (after Kumagai and Oba) uses a static permittivity of 13.5 to 17.6 by axis.", "Where Fe has a partly filled d or f shell, its levels are less sure, since its structures and spins come from semilocal functionals, and a hybrid too can misplace such a shell.", "Only the nearest neighbours are listed, so longer bonds may be left out.", "The remaining notes are on the crystal's structure and ground state.", "r²SCAN+rVV10 puts Cu's and Ag's filled d levels too high, so such a compound's gap is typically 0.6 to 1.1 eV too narrow, and can close.", "With spin–orbit coupling a gap in r²SCAN+rVV10 is usually too narrow, so it needn't be nearer the real one than the gap without."], "values": {"host_band_gap_eV": 1.16, "stable_charges": [1, 0], "transition_levels": [{"charges": "+1/0", "above_valence_band_eV": 0.71, "below_conduction_band_eV": 0.46}]}, "structure": {"cell": {"a": 4.41, "b": 14.79, "c": 11.355}, "sites": [["Ba", "4c", 0, 0.2507, 0.25], ["Y", "4a", 0, 0, 0], ["Cu", "4c", 0, 0.5334, 0.25], ["Te", "4c", 0, 0.9306, 0.25], ["Te", "8f", 0, 0.3625, 0.5613]], "relaxed_in": "r²SCAN+rVV10", "starting_structure": "a measured one from the Crystallography Open Database"}, "ground_state": {"method": "r²SCAN+rVV10", "program": "our DFT code", "energy_above_hull_meV_per_atom": 0, "magnetic_order": "none"}, "notes_on_the_results": {"notes": ["VASP then ran HSE06 on four of the defect's structures and on the perfect cell, with the atoms held. Those are the states that were stable in r²SCAN or might become so, with any other spin that lay lowest in PBEsol but that neither of the two could hold, and the hybrid hasn't tested any other charge. The valence-band top is the perfect cell's highest level, moved by HSE06's own step from its k-point to the true top, and the gap of 1.2 eV is HSE06's by our DFT code. These values leave out spin–orbit coupling, which narrows the ground state's gap by 0.19 eV. The step from the perfect cell's highest filled level to the valence-band top is 0.34 eV, by two HSE06 runs in our DFT code on r²SCAN+rVV10's structures: the perfect supercell at its one k-point, and the crystal's own cell on a k-mesh. Having only one k-point shifts that level, usually downwards through the exact exchange, and counting the step from it cancels that error.", "As the Fermi level rises through the gap, the defect's charge goes from +1 to 0. (+1/0) lies 0.71 eV above the valence-band top and 0.46 eV below the conduction-band bottom. No negative state was found to be stable in the gap.", "Counting from the valence-band top, the study from r²SCAN+rVV10's energies, in the same gap, has (+1/0) at 0.58 eV.", "At a charge of +1, with four unpaired electrons and 95% of the atoms' spin on one Fe, it has 4 Te at 2.66 Å, where Cu had 4 Te at 2.64 to 2.68 Å. At a charge of 0, with three unpaired electrons and 98% of the atoms' spin on one Fe, it has 4 Te at 2.68 to 2.74 Å, where Cu had 4 Te at 2.64 to 2.68 Å.", "In HSE06 some of the charge is in a band at a charge of +3, so that state is left out."]}, "run_times": {"this_property": ["Our DFT code, r²SCAN single point, 2 runs (12 atoms): 10 s (24 k-points) and 18 s (120 k-points) on 4 vCPUs (AMD EPYC).", "Our DFT code, r²SCAN single point with band energies (12 atoms, 80 k-points, bands at 82 k-points): 15 s on 16 vCPUs (AMD EPYC).", "Our DFT code, r²SCAN single point with band energies (12 atoms, 80 k-points, bands at 17 k-points): 11 s on 4 vCPUs (AMD EPYC).", "Our DFT code, HSE06 single point with band energies (12 atoms, 48 k-points, bands at 1 k-point): 3.0 min on 16 vCPUs (AMD EPYC).", "Our DFT code, HSE06 single point (12 atoms, 48 k-points): 2.6 min on 16 vCPUs (AMD EPYC).", "Our DFT code, r²SCAN single point with band energies (12 atoms, 81 k-points, bands at 4 k-points): 20 s on 4 vCPUs (AMD EPYC).", "Our DFT code, r²SCAN DFPT Γ-point phonons, permittivity and Born charges with their ground state (12 atoms, 80 k-points, 605-point k-mesh for the density and further k-points of its own for the field's response): 2.7 min on 16 vCPUs (AMD EPYC).", "pydefect, finite-size charge corrections, 30 runs: 2 to 5 s each on 4 vCPUs (AMD EPYC), summing to 84 s.", "Our DFT code, HSE06 single point of the perfect supercell for the step to the valence-band top (48 atoms, 1 k-point): 56 s on 16 vCPUs (Intel Xeon).", "Our DFT code, HSE06 single point with band edges for the step to the valence-band top (12 atoms, 72 k-points): 72 s on 16 vCPUs (Intel Xeon).", "Its runs, timed or not, include those on the perfect crystal, and the semilocal search for the defect's structures."]}}